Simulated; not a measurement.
{"formula": "LiHf2VF11", "space_group": "C2/m", "property": "Bader charges", "method": {"name": "r²SCAN+U (U = 1 eV on V), with Bader's analysis of the density", "program": "our DFT code", "known_error": "In our tests on over 100 crystals, our DFT code's and VASP's mean charges of an element differed by 0.01 e in the median, and by about 0.3 e at most, in perchlorates, where our DFT code's match a calculation with all the electrons."}, "notes": ["A Bader charge is not an oxidation state: in a salt it's usually smaller, and in an alloy it also counts how the atoms share the space.", "Our own script averages the atoms' charges, and gives any maximum of the density on a bond between two like atoms of a non-metal or metalloid to those atoms.", "The values leave out spin–orbit coupling.", "The remaining notes are on the crystal's structure and ground state.", "In our tests on five chlorides and bromides, the gap in r²SCAN with a U was up to 1.5 eV too narrow. We have tested no fluoride, whose gap may be several eV too narrow.", "r²SCAN+U can choose the wrong magnetic order, or give one to a crystal that really has none."], "structure": {"cell": {"a": 8.874, "b": 6.64, "c": 7.778, "beta": 116.84}, "sites": [["Li", "2a", 0, 0, 0], ["Hf", "4i", 0.4886, 0, 0.2256], ["V", "2c", 0, 0, 0.5], ["F", "2d", 0, 0.5, 0.5], ["F", "4g", 0, 0.3255, 0], ["F", "4i", 0.2396, 0, 0.0985], ["F", "4i", 0.2594, 0, 0.6438], ["F", "8j", -0.0038, 0.2052, 0.2972]], "relaxed_in": "r²SCAN+U (U = 1 eV on V)", "starting_structure": "a guess, made by putting other elements into another crystal's structure, and relaxing or resizing it with learned potentials"}, "values": {"mean_charges_e": {"Li": 0.94, "Hf": 2.93, "V": 1.67, "F": -0.77}, "mean_basin_volumes_Å3": {"Li": 3.6, "Hf": 9.4, "V": 10.4, "F": 15.4}}, "ground_state": {"method": "r²SCAN+U", "program": "our DFT code", "energy_above_hull_meV_per_atom": 1, "magnetic_order": "antiferromagnetic"}, "run_times": {"this_property": ["Our DFT code, r²SCAN+U single point with Bader charges (30 atoms, 120 k-points, spin-polarised): 61 s on 16 vCPUs (Intel Xeon)."]}}